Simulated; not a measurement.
{"formula": "Rb5AuO2", "space_group": "Cmcm", "property": "Bader charges", "method": {"name": "r²SCAN+rVV10, with Bader's analysis of the density", "program": "our DFT code", "known_error": "In our tests on over 100 crystals, our DFT code's and VASP's mean charges of an element differed by 0.01 e in the median, and by about 0.3 e at most, in perchlorates, where our DFT code's match a calculation with all the electrons."}, "notes": ["A Bader charge is not an oxidation state: in a salt it's usually smaller, and in an alloy it also counts how the atoms share the space.", "Our own script averages the atoms' charges, and gives any maximum of the density on a bond between two like atoms of a non-metal or metalloid to those atoms.", "The values leave out spin–orbit coupling."], "caution": "The crystal's structure or ground state is in some doubt; see the notes after the results.", "values": {"mean_charges_e": {"Rb": 0.75, "Au": -0.84, "O": -1.46}, "mean_basin_volumes_Å3": {"Rb": 29.9, "Au": 49.5, "O": 21.7}}, "structure": {"cell": {"a": 5.682, "b": 12.494, "c": 13.954}, "sites": [["Rb", "4c", 0, 0.2015, 0.25], ["Rb", "8f", 0, 0.0537, 0.6152], ["Rb", "8f", 0, 0.3398, 0.527], ["Au", "4c", 0, 0.4898, 0.25], ["O", "8f", 0, 0.1455, 0.0585]], "relaxed_in": "r²SCAN+rVV10", "starting_structure": "a calculated one from the Alexandria database"}, "ground_state": {"method": "r²SCAN+rVV10", "program": "our DFT code", "energy_above_hull_meV_per_atom": 56, "magnetic_order": "none"}, "notes_on_the_results": {"notes": ["The basins leave out 2% of the cell, where the density is under 0.001 electrons per bohr³.", "The remaining notes are on the crystal's structure and ground state.", "In our tests on compounds of Rh, Ir, Pd, Pt or Au with oxygen or a halogen, so narrow a gap in r²SCAN+rVV10 was typically 45 to 65% narrower than HSE06's, which may itself be too wide."]}, "run_times": {"this_property": ["Our DFT code, r²SCAN+rVV10 single point with Bader charges (16 atoms, 80 k-points): 14 s on 16 vCPUs (AMD EPYC)."]}}